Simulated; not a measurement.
{"formula": "PrCo2Si2", "space_group": "I4/mmm", "property": "magnetic moments under pressure", "method": {"name": "r²SCAN, from cells of slightly less and more volume with the shape and atoms relaxed, at 0 K", "program": "our DFT code", "known_error": "In our tests of r²SCAN on three strongly magnetic metals, the net moment's fall with pressure was within 12% of the measured one in two of them, but three times too small in YFe₂, and in 29 crystals whose d ln m/d ln V was 1 or more, another meta-GGA found no magnetic order in half, and typically differed by a factor of two in the rest; none of those tests used our PAW files with 4f in the core."}, "notes": ["The remaining notes are on the crystal's structure and ground state.", "Pr is calculated as trivalent, with its 4f electrons held in the core, so their moment and levels are left out. Its PAW file is pslibrary's, regenerated with an added f projector that was set by agreement with VASP.", "r²SCAN can give a metal moments that are too large, or that the real one lacks, and can choose the wrong order."], "caution": "The crystal's structure or ground state is in some doubt; see the notes after the results.", "values": {"log_moment_slope_with_log_volume": 3.79, "hydrostatic_bulk_modulus_GPa": 122}, "structure": {"cell": {"a": 3.993, "c": 9.862}, "sites": [["Pr", "2a", 0, 0, 0], ["Co", "4d", 0, 0.5, 0.25], ["Si", "4e", 0, 0, 0.3621]], "relaxed_in": "r²SCAN", "starting_structure": "a calculated one from the Materials Project"}, "ground_state": {"method": "r²SCAN", "program": "our DFT code", "energy_above_hull_meV_per_atom": 0, "magnetic_order_without_4f_moments": "antiferromagnetic"}, "notes_on_the_results": {"notes": ["With 2% less and more volume (steps of 0.02 in ln V), and the shape and atoms relaxed, in the same magnetic order, the pressure changes by +2.57 and −2.31 GPa, which is a bulk modulus of 122 GPa. Each 1% of volume changes a by 0.30% and c by 0.40%.", "The integral of the spin density's size, which is 0.35 μB per atom, changes by −7.62% when squeezed and by +7.55% when stretched, so d ln m/d ln V is 3.79.", "The remaining notes are on the crystal's structure and ground state.", "In its magnetic order, a distortion strains the crystal by up to 1.1%, which is averaged out in the structure that is given."]}, "run_times": {"this_property": ["Our DFT code, r²SCAN relaxation in a fixed cell, 6 runs (10 atoms, 560 k-points, spin-polarised): from 20 s (1 step) to 34 s (3 steps) on 16 vCPUs (AMD EPYC), summing to 2.9 min."]}}